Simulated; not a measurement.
{"formula": "Sr2O(CN2)", "space_group": "R-3m", "property": "relaxed structure and formation energy", "method": {"name": "r²SCAN", "program": "dft", "known_error": "On compounds other than oxides and halides in our tests, it missed measured formation enthalpies by 0.06 eV per atom and volumes by 1.6% on average. Its competing phases and elements may have used any of our builds. Put on one zero, their energies agreed within 0.13 meV per atom in nine of ten, but about one magnetic run in fifty ended in another state."}, "notes": ["A learned potential took the relaxation's first steps, and DFT finished it. No distortion of lower symmetry was looked for, except any that an order of spins or orbitals brings, so the crystal may be unstable against one.", "The hull is built from a list of measured and predicted phases of these elements, in the same method. Most of those were relaxed by a learned potential and then loosely by DFT, which in a few left the potential's cell as it was.", "Our list of phases has no other structure of this formula, so none was compared.", "The gap in r²SCAN is typically 20 to 30% too narrow, by our tests."], "structure": {"cell": {"a": 3.806, "c": 24.217}, "sites": [["Sr", "6c", 0, 0, 0.2268], ["C", "3a", 0, 0, 0], ["O", "3b", 0, 0, 0.5], ["N", "6c", 0, 0, 0.0507]], "relaxed_in": "r²SCAN", "before_relaxation": {"source": "a calculated one, made by putting other elements into a structure from the Materials Project or the Crystallography Open Database and relaxing it with the learned potential PET-OMat", "space_group": "R-3m", "cell": {"a": 3.846, "c": 24.28}, "sites": [["Sr", "6c", 0, 0, 0.2268], ["C", "3a", 0, 0, 0], ["O", "3b", 0, 0, 0.5], ["N", "6c", 0, 0, 0.0509]]}}, "values": {"formation_energy_eV_per_atom": -1.62, "energy_above_hull_meV_per_atom": 27, "cohesive_energy_eV_per_atom": 5.56, "band_gap_eV": 4.06, "gap_is_direct": false, "least_direct_gap_eV": 4.2, "density_g_per_cm3": 3.79, "volume_Å3_per_atom": 16.88, "magnetic_order": "none", "dimensions_of_bonding": 3, "is_polar": false, "nearest_neighbours_Å": {"C–N": 1.23, "Sr–N": 2.58, "Sr–O": 2.64}, "neighbours": {"Sr": "3 N at 2.58 Å and 3 O at 2.64 Å [SrN₃O₃ octahedron, angles 86 to 95°]", "C": "2 N at 1.23 Å (180° apart)", "O": "6 Sr at 2.64 Å", "N": "1 C at 1.23 Å and 3 Sr at 2.58 Å"}, "shortest_distances_of_other_pairs_Å": {"Sr–Sr": 3.65}, "lowest_mixture_of_other_formulas": [{"formula": "SrCN2", "space_group": "Pnma", "share_of_atoms": 0.667, "formation_energy_eV_per_atom": -0.982, "structure_is_from": "the Materials Project"}, {"formula": "SrO", "space_group": "Fm-3m", "share_of_atoms": 0.333, "formation_energy_eV_per_atom": -2.976, "structure_is_from": "the Materials Project"}], "energy_above_that_mixture_meV_per_atom": 27}, "notes_on_the_results": {"notes": ["Through its 3 O and 3 N, Sr shares edges with 9 Sr, and corners with 3 Sr (Sr–O–Sr 180°). That count leaves out C.", "The formation energy is relative to fcc Sr (ferromagnetic in r²SCAN, unlike the real metal; the moments lower that metal by about 8 meV per Sr atom), graphite, O₂ molecules and N₂ molecules.", "No moments survive from a start with parallel spins.", "The band gap is indirect, from the zone-boundary point k = (0, 0, 1.5) to the zone-boundary point k = (0.5, 0, 0.5). The least direct gap lies at the zone-boundary point k = (0.5, 0, 0.5). Here k is in the reciprocal axes of the conventional cell."]}, "run_times": {"relaxation_and_ground_state": ["The learned potential PET-MAD, first guess at the structure, which DFT may not use (6 atoms): 14 s on 4 vCPUs (AMD EPYC).", "r²SCAN single point, 2 runs (6 atoms): 6 s (400 k-points) and 7 s (100 k-points, spin-polarised) on 4 vCPUs (AMD EPYC).", "r²SCAN relaxation (6 atoms, 100 k-points, 6 steps): 7 s on 4 vCPUs (AMD EPYC).", "r²SCAN single point with band energies, 3 runs (6 atoms, 100 k-points): from 6 s (bands at 39 k-points) to 13 s (bands at 80 k-points) on 4 vCPUs (AMD EPYC), summing to 25 s.", "Together these used 3.9 vCPU-minutes."]}}